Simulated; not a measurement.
{"formula": "Mg5Au6Ge", "space_group": "Cmmm", "property": "Bader charges", "method": {"name": "r²SCAN, with Bader's analysis of the density", "program": "our DFT code", "known_error": "In our tests on over 100 crystals, our DFT code's and VASP's mean charges of an element differed by 0.01 e in the median, and by about 0.3 e at most, in perchlorates, where our DFT code's match a calculation with all the electrons."}, "notes": ["Sites are numbered by element in the order of the structure's list, and are given only where an element's atoms differ by 0.05 e or more.", "A Bader charge is not an oxidation state: in a salt it's usually smaller, and in an alloy it also counts how the atoms share the space.", "Our own script averages the atoms' charges, and gives any maximum of the density on a bond between two like atoms of a non-metal or metalloid to those atoms.", "Electrons between the atoms, as in an electride, count as an atom's unless the density has a maximum there.", "The values leave out spin–orbit coupling."], "values": {"mean_charges_e": {"Mg": 1.63, "Au": -1.39, "Ge": 0.17}, "charges_of_unlike_sites_e": {"Au1": -1.29, "Au2": -1.43}, "mean_basin_volumes_Å3": {"Mg": 5.7, "Au": 27.5, "Ge": 17.2}}, "structure": {"cell": {"a": 4.592, "b": 13.802, "c": 6.647}, "sites": [["Mg", "2a", 0, 0, 0], ["Mg", "4i", 0, 0.3317, 0], ["Mg", "4j", 0, 0.3352, 0.5], ["Au", "4l", 0, 0.5, 0.2427], ["Au", "8n", 0, 0.169, 0.2508], ["Ge", "2d", 0, 0, 0.5]], "relaxed_in": "r²SCAN", "starting_structure": "a calculated one from the Alexandria database"}, "ground_state": {"method": "r²SCAN", "program": "our DFT code", "energy_above_hull_meV_per_atom": 58, "magnetic_order": "none"}, "run_times": {"this_property": ["Our DFT code, r²SCAN single point with Bader charges (12 atoms, 432 k-points): 17 s on 16 vCPUs (Intel Xeon)."]}}